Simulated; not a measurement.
{"formula": "Ag2Te", "space_group": "P-3m1", "property": "spin–orbit splittings at the band edges", "method": {"name": "r²SCAN with spin–orbit coupling", "program": "dft", "known_error": "In our tests on 11 semiconductors with no atom heavier than tellurium, r²SCAN's split-off energies were typically 5% under the measured ones (in Carrier and Wei, arXiv:cond-mat/0403409), while its gaps are usually too narrow, and its spin splittings have had only one test against measurement (Sakano et al., arXiv:1205.3005)."}, "notes": ["The bands, and so the gap, were made self-consistent with spin–orbit coupling, with no atom moved.", "The remaining notes are on the crystal's structure and ground state.", "r²SCAN+rVV10 puts Cu's and Ag's filled d levels too high, so such a compound's gap is typically 0.6 to 1.1 eV too narrow, and can close.", "With spin–orbit coupling a gap in r²SCAN+rVV10 is usually too narrow, so it needn't be nearer the real one than the gap without."], "structure": {"cell": {"a": 4.694, "c": 7.403}, "sites": [["Ag", "2c", 0, 0, 0.2078], ["Ag", "2d", "1/3", "2/3", 0.0799], ["Te", "2d", "1/3", "2/3", 0.6963]], "relaxed_in": "r²SCAN+rVV10", "starting_structure": "a calculated one from the Alexandria database"}, "values": {"r²SCAN_gap_without_the_coupling_eV": 0.14, "r²SCAN_gap_with_the_coupling_eV": 0.0}, "measured": ["Measured on Ag2Te (P21/c): band gap 0.01 eV (absorption derived from THz-to-UV reflectivity).", "Measured on Ag2Te (P21/c): band gap 0.06 eV.", "Measured on Ag2Te (P21/c): band gap 0.06 eV (bulk)."], "ground_state": {"method": "r²SCAN+rVV10", "program": "dft", "energy_above_hull_meV_per_atom": 15, "magnetic_order": "none"}, "notes_on_the_results": {"notes": ["With the coupling any gap is under 0.05 eV in this functional, so there are no band edges to tell of.", "HSE06 with the coupling keeps a gap, of 0.29 eV.", "The remaining notes are on the crystal's structure and ground state.", "The crystal's relaxation began in space group C2/m with 6 atoms in the primitive cell, and ended within 0.03 Å of the higher symmetry of space group P-3m1.", "The crystal lies 15 meV per atom above another structure of this formula, a measured one (COD 2001429) in space group P2_1/c."]}, "run_times": {"this_property": ["r²SCAN single point, 2 runs (6 atoms): 6 s (60 k-points) and 15 s (300 k-points) on 4 vCPUs (AMD EPYC).", "r²SCAN single point with band energies, 2 runs (6 atoms, 180 k-points): 11 s (bands at 23 k-points) and 23 s (bands at 216 k-points) on 4 vCPUs (AMD EPYC).", "r²SCAN+SOC single point with band energies (6 atoms, 96 k-points, with a search for the band edges over many further k-points): 14 s on 16 vCPUs (AMD EPYC).", "Together these used 7.4 vCPU-minutes."]}}